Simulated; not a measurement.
{"formula": "ScIr2In", "space_group": "P4/mmm", "property": "electron–phonon coupling and superconductivity", "method": {"name": "Harmonic phonons and their coupling to the electrons by linear response in r²SCAN, without spin–orbit coupling, and then the isotropic Eliashberg equations, with an assumed μ* of 0.13, the conventional value (arXiv:cond-mat/9604124), which we take at the phonons' root mean square energy", "program": "dft", "known_error": "In our tests on 39 superconductors it gave 0.3 to 5.5 times the measured transition temperature, and typically 1.3 times, on 20 its λ was typically 1.5 times the value inferred from experiment, and a few metals that hardly superconduct, or don't, got transitions of up to 12 K."}, "notes": ["The mesh of phonons stands for a supercell 11 Å wide. The electrons' smearing of 0.4 eV, with which the phonons were calculated, can hide a weak charge-density wave. For the sums over the Fermi surface, the phonons and their coupling were interpolated onto a much denser mesh.", "Spin–orbit coupling is left out, which may matter with Ir.", "A transition temperature of zero means that none was found down to 0.1 K."], "structure": {"cell": {"a": 4.336, "c": 3.512}, "sites": [["Sc", "1a", 0, 0, 0], ["Ir", "2e", 0, 0.5, 0.5], ["In", "1c", 0.5, 0.5, 0]], "relaxed_in": "r²SCAN", "starting_structure": "a calculated one from the Open Quantum Materials Database"}, "values": {"electron_phonon_coupling_lambda": 0.1, "lambda_by_the_element_that_moves": {"Sc": 0.02, "Ir": 0.07, "In": 0.02}, "three_lowest_branches_share_of_lambda_percent": 54, "most_strongly_coupled_share_of_the_zone_that_gives_half_of_lambda_percent": 26, "superconducting_temperature_K": 0.0, "superconducting_temperature_at_other_mu_star_K": {"0.10": 0, "0.16": 0}, "superconducting_temperature_anisotropic_K": 0.0, "sommerfeld_coefficient_with_phonon_enhancement_mJ_per_K2_per_mol_of_formula_units": 2.0, "states_of_both_spins_at_fermi_level_per_eV_per_atom": 0.19, "plasma_energy_eV": 3.3, "root_mean_square_fermi_speed_1e6_m_per_s": 0.6, "coupling_weighted_logarithmic_mean_phonon_energy_meV": 12, "coupling_weighted_root_mean_square_phonon_energy_meV": 17, "lambda_times_mean_square_phonon_energy_meV2": 30, "phonon_energy_below_which_half_of_lambda_lies_meV": 13, "highest_phonon_energy_meV": 37}, "ground_state": {"method": "r²SCAN", "program": "dft", "energy_above_hull_meV_per_atom": 0, "magnetic_order": "none"}, "notes_on_the_results": {"notes": ["With an eighth of the points on the mesh for the Fermi surface, λ comes out within 1%. The full mesh's density of states is within 3% of the converged one. The phonons' own mesh wasn't refined."]}, "run_times": {"this_property": ["r²SCAN single point (4 atoms, 128 k-points): 5 s on 4 vCPUs (Intel Xeon).", "r²SCAN relaxation (4 atoms, 588 k-points, 5 steps): 13 s on 4 vCPUs (Intel Xeon).", "r²SCAN relaxation (4 atoms, 3,146 k-points, 5 steps): 8 s on 16 vCPUs (AMD EPYC).", "r²SCAN DFPT electron–phonon coupling with its ground state, Boltzmann resistivity and Eliashberg equations (4 atoms, 432 k-points, 16-point q-mesh, 8,192-point fine k- and q-mesh): 12 min on 16 vCPUs (Intel Xeon).", "Together these used 3.2 vCPU-hours."]}}